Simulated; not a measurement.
{"formula": "Mg2Ir5Si3", "space_group": "Cmc2_1", "property": "Mössbauer parameters", "of": {"nucleus": "193Ir"}, "method": {"name": "r²SCAN", "program": "dft", "known_error": "These runs use's own PAW data, which differ from the ground state's."}, "notes": ["Spin–orbit coupling is left out, which can move the gradients at and beside Ir. In our tests it moved some heavy elements' by next to nothing, and Bi's in Bi₂Se₃ by over half.", "Where the asymmetry is near 1, the signs and Vzz's axis say little.", "The line was fitted to shifts from −2.26 to +0.26 mm/s, so one outside that range may be further off."], "caution": "Some of these results are doubtful; see the notes after them.", "structure": {"cell": {"a": 3.975, "b": 24.11, "c": 6.02}, "sites": [["Mg", "4a", 0, 0.0155, 0], ["Mg", "4a", 0, 0.3319, 0.0335], ["Ir", "4a", 0, 0.0941, 0.3537], ["Ir", "4a", 0, 0.204, 0.8225], ["Ir", "4a", 0, 0.2061, 0.272], ["Ir", "4a", 0, 0.3705, 0.5365], ["Ir", "4a", 0, 0.4463, 0.1752], ["Si", "4a", 0, 0.1066, 0.7649], ["Si", "4a", 0, 0.2737, 0.5485], ["Si", "4a", 0, 0.4571, 0.7859]], "relaxed_in": "r²SCAN", "starting_structure": "a calculated one from the Alexandria database"}, "values": {"sites": {"Ir1": {"isomer_shift_mm_per_s": -0.15, "quadrupole_splitting_mm_per_s": 1.1, "Vzz_1e21_V_per_m2": 6.89, "asymmetry": 0.47, "Vzz_axis": "at 70° to its shortest bond (to Si)"}, "Ir2": {"isomer_shift_mm_per_s": -0.28, "quadrupole_splitting_mm_per_s": 1.02, "Vzz_1e21_V_per_m2": 6.63, "asymmetry": 0.02, "Vzz_axis": "at 70° to its shortest bond (to Si)"}, "Ir3": {"isomer_shift_mm_per_s": -0.39, "quadrupole_splitting_mm_per_s": -0.61, "Vzz_1e21_V_per_m2": -3.5, "asymmetry": 0.92, "Vzz_axis": "along b"}, "Ir4": {"isomer_shift_mm_per_s": -1.07, "quadrupole_splitting_mm_per_s": -0.44, "Vzz_1e21_V_per_m2": -2.71, "asymmetry": 0.51, "Vzz_axis": "at 49° to its shortest bond (to Si)"}, "Ir5": {"isomer_shift_mm_per_s": 0.31, "quadrupole_splitting_mm_per_s": -2.05, "Vzz_1e21_V_per_m2": -11.9, "asymmetry": 0.84, "Vzz_axis": "at 54° to its shortest bond (to Si)"}}, "mean_isomer_shift_mm_per_s": -0.32}, "ground_state": {"method": "r²SCAN", "program": "dft", "energy_above_hull_meV_per_atom": 62, "magnetic_order": "none"}, "notes_on_the_results": {"notes": ["The parameters are for atoms at rest. Velocities are for the γ ray of 73 keV. The splitting has the sign of eQVzz, for the ground level's tabulated quadrupole moment Q of +751 mb (Stone, IAEA, INDC(NDS)-0833, 2021). A site's number counts its element's sites in the structure's order.", "At Ir3, a coarser mesh of k-points changes the quadrupole splitting by 0.04 mm/s.", "By Löwdin's projections in the DFT code, Ir1's d orbitals hold 8.24 electrons, and dxy + dx²−y² − (dxz + dyz)/2 − dz² is −0.03, with z along the axis of Vzz; Ir2's d orbitals hold 8.22 electrons, and dxy + dx²−y² − (dxz + dyz)/2 − dz² is 0.00, with z along the axis of Vzz; Ir5's d orbitals hold 8.31 electrons, and dxy + dx²−y² − (dxz + dyz)/2 − dz² is −0.03, with z along the axis of Vzz. These counts move charge from anions to cations, so they compare only between sites with like neighbours, and to about 0.03 electron. A positive imbalance makes Vzz more positive, but uneven p orbitals, which aren't counted, often outweigh it.", "The isomer shift is against Ir metal, from the density at the nucleus by a straight line that is fitted to the measured shifts of 7 sites. So few sites make the known error itself unsure, and five of them are complex ions, which we calculated in salts of our own choice."]}, "run_times": {"this_property": ["r²SCAN single point with electric field gradients (20 atoms, 640 k-points): 2.5 min on 4 vCPUs (Intel Xeon).", "r²SCAN single point with electric field gradients on a coarser k-mesh as a check (20 atoms, 360 k-points): 2.0 min on 4 vCPUs (Intel Xeon).", "r²SCAN single point (20 atoms, 360 k-points): 44 s on 16 vCPUs (AMD EPYC).", "Together these used 30 vCPU-minutes."]}}